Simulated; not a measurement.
{"formula": "Th3BSe2", "space_group": "C2/m", "property": "electric field gradients and quadrupole couplings", "method": {"name": "r²SCAN+rVV10", "program": "dft", "known_error": "In our tests on 74 crystals, 83 quadrupole couplings of various elements lay typically 10% from the measured ones, and within 25% four times in five, though small ones can be far off."}, "notes": ["The gradients are for atoms at rest. Vzz is the tensor's principal value of largest size. A coupling is the size of eQVzz/h, for the isotope's tabulated quadrupole moment Q (Stone, IAEA, INDC(NDS)-0833, 2021). A site's number counts its element's sites in the structure's order.", "Spin–orbit coupling is left out, which can move the gradients at and beside Th. In our tests it moved some heavy elements' by next to nothing, and Bi's in Bi₂Se₃ by over half.", "We haven't compared a gradient at Th1 and Th2 with measurement, so the known error doesn't cover it."], "values": {"sites": {"Th1": {"Vzz_1e21_V_per_m2": -12.1, "asymmetry": 0.73, "isotope": "229Th", "quadrupole_coupling_size_MHz": 910, "highest_NQR_line_MHz": 252}, "Th2": {"Vzz_1e21_V_per_m2": -12.7, "asymmetry": 0.68, "isotope": "229Th", "quadrupole_coupling_size_MHz": 953, "highest_NQR_line_MHz": 266}, "B": {"Vzz_1e21_V_per_m2": 0.15, "asymmetry": 0.05, "Vzz_axis": "at 55° to its shortest bond (to Th)", "isotope": "11B", "quadrupole_coupling_size_MHz": 0.148, "highest_NQR_line_MHz": 0.074}, "Se1": {"Vzz_1e21_V_per_m2": 0.86, "asymmetry": 0.79}, "Se2": {"Vzz_1e21_V_per_m2": -4.62, "asymmetry": 0.11}, "Se3": {"Vzz_1e21_V_per_m2": 2.36, "asymmetry": 0.31}}}, "structure": {"cell": {"a": 7.086, "b": 12.287, "c": 7.306, "beta": 108.9}, "sites": [["Th", "4i", 0.286, 0, 0.7863], ["Th", "8j", 0.2493, 0.3211, 0.784], ["B", "4g", 0, 0.333, 0], ["Se", "2a", 0, 0, 0], ["Se", "2d", 0, 0.5, 0.5], ["Se", "4h", 0, 0.16, 0.5]], "relaxed_in": "r²SCAN+rVV10", "starting_structure": "a calculated one from the Alexandria database"}, "ground_state": {"method": "r²SCAN+rVV10", "program": "dft", "energy_above_hull_meV_per_atom": 0, "magnetic_order": "none"}, "notes_on_the_results": {"notes": ["By Löwdin's projections, B's p orbital along the axis of Vzz holds 0.89 electrons, and the two across it 0.89 each on average. These counts move charge from anions to cations, so they compare only between sites with like neighbours, and to about 0.03 electron. In our tests an imbalance of under 0.2 electron followed the gradient poorly.", "At Th1, Th2, Se1, Se2 and Se3, a coarser mesh of k-points may change the gradient by up to a quarter, or by 0.04 × 10²¹ V/m² where it is small."]}, "run_times": {"this_property": ["r²SCAN+rVV10 single point with electric field gradients, 2 runs (12 atoms): 26 s (288 k-points) and 42 s (648 k-points) on 16 vCPUs (Intel Xeon).", "r²SCAN+rVV10 single point (12 atoms, 288 k-points): 42 s on 16 vCPUs (Intel Xeon).", "Together these used 29 vCPU-minutes."]}}